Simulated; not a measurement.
{"formula": "CaLa2Te4", "space_group": "P2/m", "property": "Bader charges", "method": {"name": "r²SCAN+rVV10, with Bader's analysis of the density", "program": "our DFT code", "known_error": "In our tests on over 100 crystals, our DFT code's and VASP's mean charges of an element differed by 0.01 e in the median, and by about 0.3 e at most, in perchlorates, where our DFT code's match a calculation with all the electrons."}, "notes": ["Sites are numbered by element in the order of the structure's list, and are given only where an element's atoms differ by 0.05 e or more.", "A Bader charge is not an oxidation state: in a salt it's usually smaller, and in an alloy it also counts how the atoms share the space.", "Our own script averages the atoms' charges, and gives any maximum of the density on a bond between two like atoms of a non-metal or metalloid to those atoms.", "The values leave out spin–orbit coupling.", "The remaining notes are on the crystal's structure and ground state.", "Without spin–orbit coupling, a narrow gap in r²SCAN+rVV10 of a compound of Sb, Te, Hg or Tl can be too wide as well as too narrow.", "With spin–orbit coupling a gap in r²SCAN+rVV10 is usually too narrow, so it needn't be nearer the real one than the gap without."], "values": {"mean_charges_e": {"Ca": 1.48, "La": 1.74, "Te": -1.24}, "charges_of_unlike_sites_e": {"Te1": -1.2, "Te2": -1.28}, "mean_basin_volumes_Å3": {"Ca": 15.1, "La": 23.5, "Te": 50.1}}, "structure": {"cell": {"a": 7.694, "b": 4.597, "c": 7.882, "beta": 108.81}, "sites": [["Ca", "1a", 0, 0, 0], ["La", "1e", 0.5, 0.5, 0], ["La", "1g", 0.5, 0, 0.5], ["Te", "2m", 0.2511, 0, 0.753], ["Te", "2n", 0.2413, 0.5, 0.2538]], "relaxed_in": "r²SCAN+rVV10", "starting_structure": "a guess, made by putting other elements into another crystal's structure, and relaxing or resizing it with learned potentials"}, "ground_state": {"method": "r²SCAN+rVV10", "program": "our DFT code", "energy_above_hull_meV_per_atom": 90, "magnetic_order": "none"}, "notes_on_the_results": {"notes": ["The remaining notes are on the crystal's structure and ground state.", "Another structure of this formula, one from the Materials Project in space group I-42d, lies 71 meV per atom below the crystal."]}, "run_times": {"this_property": ["Our DFT code, r²SCAN+rVV10 single point with Bader charges (7 atoms, 144 k-points): 27 s on 4 vCPUs (AMD EPYC)."]}}